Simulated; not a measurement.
{"material": "amorphous Si₀.₉Zr₀.₁O₁.₂₂N₀.₅₂ on 4H-SiC", "family": "amorphous insulators on GaN and silicon carbide", "design": {"channel": "4H-SiC", "host": "Si", "guest": "Zr", "share": 0.1, "nitrogen": 0.3}, "what": "one periodic stack of amorphous Si₀.₉Zr₀.₁O₁.₂₂N₀.₅₂ and 4H-SiC(0001), with two interfaces", "formula": "Zr4C120H24N24O56Si156", "method": "Quenched from the melt with the learned potential PET-MAD, and partly relaxed in r²SCAN with the channel's inner planes held. The barriers use this stack's line-up, HSE06 edges for the channel, and dielectric-dependent PBE0 edges for the vibrating glass. The channel is two mirrored halves, whose backs are capped with hydrogen and face each other across a gap.", "check_against_measurements": {"summary": "Barriers for holes were compared with 18 photoemission values from three groups, mostly of simple oxides on GaN. A change of insulator within one group's values was 0.63 eV off, against 1.03 eV for predicting no change, but among the metal oxides alone it was hardly better than predicting no change. Barriers for electrons failed the same check (1.6 eV off, no better than no change), and oxynitrides, the interface's own dipole and the other properties are unchecked.", "properties": {"barrier for holes": {"bar": "missed, with an error in a change of 0.63 eV, where 0.5 was allowed and predicting no change gives 1.03", "least_change_taken_as_resolved": "0.65 eV"}}, "failed": {"barrier for electrons": "an error in a change of 1.63 eV, against a bar of 0.50 and 1.60 for predicting no change"}}, "known_limit": "Against 12 measured cases on GaN and SiC, ten of this method's conduction edges were within about 0.8 eV, as often high as low. MgO's was about 3 eV too low, and that of an oxide of Al and Ti 1.5 eV too high. So a change in the barrier for electrons between insulators was no better than predicting none.", "caveats": ["By our own rule, a cell is partly crystallised if its cations' strongest Bragg peak is over half a perfect crystal's. Glassy ones have 0.15 to 0.4 of it, and some lie between.", "The hybrid's gaps of these glasses can miss those of real films by about 2 eV either way. Silica's is 9.9 eV against a measured 8.9 (Afanas'ev and Stesmans, 2000), and MgO's barriers on GaN are 2.3 eV for holes and 0.1 for electrons, against a measured 1.2 and 2.8 (Supardan and colleagues, 2019)."], "against_photoemission": "This very pair wasn't compared. In the check's SiO₂ on 4H-SiC, the insulator's conduction edge over the channel's valence edge is 0.13 eV above one group's measured value, and the barrier for holes is 0.88 eV above one group's measured value. Nitrogen moves the valence edge, and this design may miss by another amount.", "quench_ps": 13.8, "partly_crystallised": false, "strongest_bragg_peak_of_the_cations": 0.169, "barriers_ev": {"electrons": 2.898, "holes": 0.658}, "r2scan_gap_at_one_k_point_ev": 1.143, "largest_force_left_ev_angstrom": 0.107, "structure_from_learned_potential": {"lattice_angstrom": [[9.228, 5.328, 0.0], [-9.228, 5.328, 0.0], [0.0, 0.0, 46.16]], "sites_fractional": [["Si", 0.0011, 0.5021, 0.5927], ["Si", 0.1632, 0.8313, 0.5944], ["Si", 0.0042, 0.0095, 0.5939], ["Si", 0.1756, 0.3391, 0.5931], ["Si", 0.3364, 0.666, 0.5947], ["Si", 0.3326, 0.1689, 0.594], ["Si", 0.5055, 0.5047, 0.5917], ["Si", 0.6769, 0.8432, 0.5933], ["Si", 0.5004, 0.0087, 0.5951], ["Si", 0.6653, 0.3356, 0.5931], ["Si", 0.835, 0.668, 0.5928], ["Si", 0.8349, 0.1708, 0.5923], ["C", 0.1709, 0.6688, 0.5805], ["C", 0.3309, 0.0002, 0.581], ["C", 0.1702, 0.1715, 0.58], ["C", 0.3374, 0.5037, 0.5794], ["C", 0.5027, 0.8383, 0.5829], ["C", 0.4989, 0.3341, 0.5791], ["C", 0.6711, 0.6728, 0.5797], ["C", 0.839, 0.0068, 0.5786], ["C", 0.6676, 0.17, 0.5801], ["C", 0.8339, 0.5005, 0.5791], ["C", 0.0009, 0.8385, 0.5808], ["C", 0.0059, 0.337, 0.581], ["Si", 0.1678, 0.6674, 0.5393], ["Si", 0.3327, 0.9998, 0.5396], ["Si", 0.1674, 0.1675, 0.5389], ["Si", 0.3336, 0.5002, 0.5386], ["Si", 0.5001, 0.8344, 0.54], ["Si", 0.4995, 0.333, 0.5387], ["Si", 0.6678, 0.6679, 0.5388], ["Si", 0.8344, 0.0007, 0.5385], ["Si", 0.6664, 0.1671, 0.5391], ["Si", 0.833, 0.4997, 0.5387], ["Si", 1.0, 0.8344, 0.5394], ["Si", 0.0012, 0.3339, 0.5391], ["C", 0.1667, 0.5, 0.5256], ["C", 0.3333, 0.8333, 0.5256], ["C", 0.1667, 1.0, 0.5256], ["C", 0.3333, 0.3333, 0.5256], ["C", 0.5, 0.6667, 0.5256], ["C", 0.5, 0.1667, 0.5256], ["C", 0.6667, 0.5, 0.5256], ["C", 0.8333, 0.8333, 0.5256], ["C", 0.6667, 1.0, 0.5256], ["C", 0.8333, 0.3333, 0.5256], ["C", 0.0, 0.6667, 0.5256], ["C", 0.0, 0.1667, 0.5256], ["Si", 0.1667, 0.5, 0.4846], ["Si", 0.3333, 0.8333, 0.4846], ["Si", 0.1667, 1.0, 0.4846], ["Si", 0.3333, 0.3333, 0.4846], ["Si", 0.5, 0.6667, 0.4846], ["Si", 0.5, 0.1667, 0.4846], ["Si", 0.6667, 0.5, 0.4846], ["Si", 0.8333, 0.8333, 0.4846], ["Si", 0.6667, 1.0, 0.4846], ["Si", 0.8333, 0.3333, 0.4846], ["Si", 0.0, 0.6667, 0.4846], ["Si", 0.0, 0.1667, 0.4846], ["C", 0.1667, 0.6667, 0.4709], ["C", 0.3333, 0.0, 0.4709], ["C", 0.1667, 0.1667, 0.4709], ["C", 0.3333, 0.5, 0.4709], ["C", 0.5, 0.8333, 0.4709], ["C", 0.5, 0.3333, 0.4709], ["C", 0.6667, 0.6667, 0.4709], ["C", 0.8333, 0.0, 0.4709], ["C", 0.6667, 0.1667, 0.4709], ["C", 0.8333, 0.5, 0.4709], ["C", 0.0, 0.8333, 0.4709], ["C", 0.0, 0.3333, 0.4709], ["Si", 0.1667, 0.6667, 0.43], ["Si", 0.3333, 0.0, 0.43], ["Si", 0.1667, 0.1667, 0.43], ["Si", 0.3333, 0.5, 0.43], ["Si", 0.5, 0.8333, 0.43], ["Si", 0.5, 0.3333, 0.43], ["Si", 0.6667, 0.6667, 0.43], ["Si", 0.8333, 0.0, 0.43], ["Si", 0.6667, 0.1667, 0.43], ["Si", 0.8333, 0.5, 0.43], ["Si", 0.0, 0.8333, 0.43], ["Si", 0.0, 0.3333, 0.43], ["C", 1.0, 0.5, 0.4165], ["C", 0.1667, 0.8333, 0.4165], ["C", 0.0, 0.0, 0.4165], ["C", 0.1667, 0.3333, 0.4165], ["C", 0.3333, 0.6667, 0.4165], ["C", 0.3333, 0.1667, 0.4165], ["C", 0.5, 0.5, 0.4165], ["C", 0.6667, 0.8333, 0.4165], ["C", 0.5, 1.0, 0.4165], ["C", 0.6667, 0.3333, 0.4165], ["C", 0.8333, 0.6667, 0.4165], ["C", 0.8333, 0.1667, 0.4165], ["Si", 1.0, 0.5, 0.3755], ["Si", 0.1667, 0.8333, 0.3755], ["Si", 0.0, 0.0, 0.3755], ["Si", 0.1667, 0.3333, 0.3755], ["Si", 0.3333, 0.6667, 0.3755], ["Si", 0.3333, 0.1667, 0.3755], ["Si", 0.5, 0.5, 0.3755], ["Si", 0.6667, 0.8333, 0.3755], ["Si", 0.5, 1.0, 0.3755], ["Si", 0.6667, 0.3333, 0.3755], ["Si", 0.8333, 0.6667, 0.3755], ["Si", 0.8333, 0.1667, 0.3755], ["C", 0.1667, 0.6667, 0.3618], ["C", 0.3333, 0.0, 0.3618], ["C", 0.1667, 0.1667, 0.3618], ["C", 0.3333, 0.5, 0.3618], ["C", 0.5, 0.8333, 0.3618], ["C", 0.5, 0.3333, 0.3618], ["C", 0.6667, 0.6667, 0.3618], ["C", 0.8333, 0.0, 0.3618], ["C", 0.6667, 0.1667, 0.3618], ["C", 0.8333, 0.5, 0.3618], ["C", 0.0, 0.8333, 0.3618], ["C", 0.0, 0.3333, 0.3618], ["H", 0.1667, 0.6667, 0.3386], ["H", 0.3333, 0.0, 0.3386], ["H", 0.1667, 0.1667, 0.3386], ["H", 0.3333, 0.5, 0.3386], ["H", 0.5, 0.8333, 0.3386], ["H", 0.5, 0.3333, 0.3386], ["H", 0.6667, 0.6667, 0.3386], ["H", 0.8333, 0.0, 0.3386], ["H", 0.6667, 0.1667, 0.3386], ["H", 0.8333, 0.5, 0.3386], ["H", 0.0, 0.8333, 0.3386], ["H", 0.0, 0.3333, 0.3386], ["Si", 0.0052, 0.5084, 0.0017], ["Si", 0.1707, 0.8359, 0.9998], ["Si", 0.0027, 0.9993, 0.9999], ["Si", 0.1564, 0.3329, 0.9973], ["Si", 0.3323, 0.6711, 0.0007], ["Si", 0.3334, 0.1693, 0.9998], ["Si", 0.4995, 0.5023, 0.9964], ["Si", 0.6629, 0.8344, 0.9997], ["Si", 0.5006, 0.003, 0.0012], ["Si", 0.6704, 0.3384, 0.0022], ["Si", 0.8379, 0.6729, 0.9994], ["Si", 0.8302, 0.1676, 0.0015], ["C", 0.1699, 0.6724, 0.0149], ["C", 0.333, 0.0025, 0.0139], ["C", 0.1653, 0.1709, 0.0121], ["C", 0.3299, 0.4989, 0.0113], ["C", 0.4997, 0.8354, 0.0145], ["C", 0.5008, 0.3378, 0.0125], ["C", 0.6671, 0.668, 0.0121], ["C", 0.8336, 0.0001, 0.0125], ["C", 0.6666, 0.1692, 0.0147], ["C", 0.8369, 0.5066, 0.0139], ["C", 0.0038, 0.8355, 0.0141], ["C", 0.9974, 0.3362, 0.0138], ["Si", 0.1677, 0.6682, 0.0553], ["Si", 0.3327, 1.0, 0.0546], ["Si", 0.1664, 0.1679, 0.0539], ["Si", 0.3326, 0.4991, 0.0535], ["Si", 0.4998, 0.8333, 0.0549], ["Si", 0.4997, 0.3347, 0.0541], ["Si", 0.6664, 0.6665, 0.0538], ["Si", 0.8332, 0.9994, 0.0543], ["Si", 0.6665, 0.1669, 0.0552], ["Si", 0.8342, 0.5017, 0.0549], ["Si", 0.0009, 0.8336, 0.0547], ["Si", 0.0001, 0.334, 0.0547], ["C", 0.1667, 0.5, 0.0681], ["C", 0.3333, 0.8333, 0.0681], ["C", 0.1667, 1.0, 0.0681], ["C", 0.3333, 0.3333, 0.0681], ["C", 0.5, 0.6667, 0.0681], ["C", 0.5, 0.1667, 0.0681], ["C", 0.6667, 0.5, 0.0681], ["C", 0.8333, 0.8333, 0.0681], ["C", 0.6667, 1.0, 0.0681], ["C", 0.8333, 0.3333, 0.0681], ["C", 0.0, 0.6667, 0.0681], ["C", 0.0, 0.1667, 0.0681], ["Si", 0.1667, 0.5, 0.1091], ["Si", 0.3333, 0.8333, 0.1091], ["Si", 0.1667, 1.0, 0.1091], ["Si", 0.3333, 0.3333, 0.1091], ["Si", 0.5, 0.6667, 0.1091], ["Si", 0.5, 0.1667, 0.1091], ["Si", 0.6667, 0.5, 0.1091], ["Si", 0.8333, 0.8333, 0.1091], ["Si", 0.6667, 1.0, 0.1091], ["Si", 0.8333, 0.3333, 0.1091], ["Si", 0.0, 0.6667, 0.1091], ["Si", 0.0, 0.1667, 0.1091], ["C", 0.1667, 0.6667, 0.1228], ["C", 0.3333, 0.0, 0.1228], ["C", 0.1667, 0.1667, 0.1228], ["C", 0.3333, 0.5, 0.1228], ["C", 0.5, 0.8333, 0.1228], ["C", 0.5, 0.3333, 0.1228], ["C", 0.6667, 0.6667, 0.1228], ["C", 0.8333, 0.0, 0.1228], ["C", 0.6667, 0.1667, 0.1228], ["C", 0.8333, 0.5, 0.1228], ["C", 0.0, 0.8333, 0.1228], ["C", 0.0, 0.3333, 0.1228], ["Si", 0.1667, 0.6667, 0.1636], ["Si", 0.3333, 0.0, 0.1636], ["Si", 0.1667, 0.1667, 0.1636], ["Si", 0.3333, 0.5, 0.1636], ["Si", 0.5, 0.8333, 0.1636], ["Si", 0.5, 0.3333, 0.1636], ["Si", 0.6667, 0.6667, 0.1636], ["Si", 0.8333, 0.0, 0.1636], ["Si", 0.6667, 0.1667, 0.1636], ["Si", 0.8333, 0.5, 0.1636], ["Si", 0.0, 0.8333, 0.1636], ["Si", 0.0, 0.3333, 0.1636], ["C", 1.0, 0.5, 0.1772], ["C", 0.1667, 0.8333, 0.1772], ["C", 0.0, 0.0, 0.1772], ["C", 0.1667, 0.3333, 0.1772], ["C", 0.3333, 0.6667, 0.1772], ["C", 0.3333, 0.1667, 0.1772], ["C", 0.5, 0.5, 0.1772], ["C", 0.6667, 0.8333, 0.1772], ["C", 0.5, 1.0, 0.1772], ["C", 0.6667, 0.3333, 0.1772], ["C", 0.8333, 0.6667, 0.1772], ["C", 0.8333, 0.1667, 0.1772], ["Si", 1.0, 0.5, 0.2182], ["Si", 0.1667, 0.8333, 0.2182], ["Si", 0.0, 0.0, 0.2182], ["Si", 0.1667, 0.3333, 0.2182], ["Si", 0.3333, 0.6667, 0.2182], ["Si", 0.3333, 0.1667, 0.2182], ["Si", 0.5, 0.5, 0.2182], ["Si", 0.6667, 0.8333, 0.2182], ["Si", 0.5, 1.0, 0.2182], ["Si", 0.6667, 0.3333, 0.2182], ["Si", 0.8333, 0.6667, 0.2182], ["Si", 0.8333, 0.1667, 0.2182], ["C", 0.1667, 0.6667, 0.2318], ["C", 0.3333, 0.0, 0.2318], ["C", 0.1667, 0.1667, 0.2318], ["C", 0.3333, 0.5, 0.2318], ["C", 0.5, 0.8333, 0.2318], ["C", 0.5, 0.3333, 0.2318], ["C", 0.6667, 0.6667, 0.2318], ["C", 0.8333, 0.0, 0.2318], ["C", 0.6667, 0.1667, 0.2318], ["C", 0.8333, 0.5, 0.2318], ["C", 0.0, 0.8333, 0.2318], ["C", 0.0, 0.3333, 0.2318], ["H", 0.1667, 0.6667, 0.255], ["H", 0.3333, 0.0, 0.255], ["H", 0.1667, 0.1667, 0.255], ["H", 0.3333, 0.5, 0.255], ["H", 0.5, 0.8333, 0.255], ["H", 0.5, 0.3333, 0.255], ["H", 0.6667, 0.6667, 0.255], ["H", 0.8333, 0.0, 0.255], ["H", 0.6667, 0.1667, 0.255], ["H", 0.8333, 0.5, 0.255], ["H", 0.0, 0.8333, 0.255], ["H", 0.0, 0.3333, 0.255], ["O", 0.1099, 0.3166, 0.9615], ["Si", 0.9682, 0.4661, 0.897], ["O", 0.3431, 0.0456, 0.7924], ["N", 0.0188, 0.6722, 0.7941], ["N", 0.5167, 0.5149, 0.6292], ["O", 0.897, 0.9126, 0.8178], ["O", 0.4961, 0.0423, 0.6299], ["O", 0.8253, 0.1676, 0.9659], ["N", 0.425, 0.3523, 0.7849], ["O", 0.4948, 0.6599, 0.9162], ["O", 0.3566, 0.4452, 0.737], ["N", 0.5738, 0.2304, 0.9165], ["Si", 0.9208, 0.6541, 0.7654], ["Si", 0.135, 0.9355, 0.8888], ["Zr", 0.3984, 0.064, 0.9372], ["N", 0.4025, 0.7929, 0.8633], ["O", 0.2802, 0.0741, 0.9011], ["O", 0.6903, 0.3534, 0.9672], ["Si", 0.3709, 0.512, 0.6454], ["Si", 0.3977, 0.3281, 0.7492], ["O", 0.7617, 0.5032, 0.7658], ["Si", 0.3605, 0.8239, 0.7047], ["N", 0.637, 0.3351, 0.6303], ["Si", 0.126, 0.1908, 0.7167], ["O", 0.5042, 0.0139, 0.9664], ["O", 0.8211, 0.7606, 0.8672], ["Si", 0.4364, 0.217, 0.8022], ["Si", 0.7108, 0.6627, 0.6941], ["Si", 0.4244, 0.5727, 0.7134], ["N", 0.778, 0.2853, 0.7371], ["Zr", 0.583, 0.1479, 0.7156], ["O", 0.9375, 0.3257, 0.8755], ["Si", 0.6848, 0.3327, 0.7624], ["O", 0.8147, 0.0353, 0.6765], ["O", 0.1655, 0.8129, 0.8758], ["O", 0.631, 0.4804, 0.8589], ["O", 0.0083, 0.0291, 0.7244], ["O", 0.0357, 0.5338, 0.9667], ["O", 0.338, 0.6325, 0.6303], ["Si", 0.0441, 0.738, 0.7047], ["O", 0.4112, 0.2693, 0.8342], ["N", 0.3243, 0.166, 0.6325], ["N", 0.2246, 0.8549, 0.7018], ["N", 0.5509, 0.0031, 0.7548], ["Si", 0.7175, 0.3096, 0.9362], ["O", 0.0779, 0.9892, 0.8623], ["N", 0.8879, 0.7715, 0.703], ["O", 0.2602, 0.1913, 0.7339], ["N", 0.8307, 0.641, 0.63], ["O", 0.684, 0.0462, 0.8913], ["Si", 0.5178, 0.9735, 0.8777], ["Si", 0.7924, 0.8062, 0.7929], ["O", 0.0165, 0.8595, 0.9153], ["Si", 0.1712, 0.6594, 0.948], ["O", 0.0491, 0.2849, 0.7254], ["N", 0.3704, 0.6885, 0.7172], ["Si", 0.0842, 0.5629, 0.7943], ["Si", 0.6679, 0.9087, 0.6928], ["O", 0.5048, 0.1936, 0.6795], ["O", 0.8543, 0.121, 0.7644], ["O", 0.3761, 0.4992, 0.6795], ["Si", 0.9904, 0.6482, 0.6426], ["Si", 0.384, 0.7419, 0.8274], ["O", 0.4623, 0.8912, 0.8082], ["Si", 0.664, 0.5006, 0.6421], ["O", 0.3348, 0.163, 0.9649], ["Si", 0.8834, 0.8733, 0.7311], ["N", 0.0132, 0.0503, 0.6318], ["Si", 0.8452, 0.0285, 0.6425], ["Si", 0.4889, 0.1791, 0.6454], ["O", 0.9984, 0.5119, 0.6279], ["Si", 0.9578, 0.2554, 0.9431], ["Si", 0.6968, 0.9803, 0.7591], ["O", 0.4159, 0.378, 0.9038], ["O", 0.8664, 0.695, 0.9637], ["Zr", 0.5212, 0.5019, 0.821], ["N", 0.6009, 0.2231, 0.7927], ["O", 0.6736, 0.5171, 0.6766], ["O", 0.4581, 0.6409, 0.8249], ["O", 0.7328, 0.9077, 0.7273], ["N", 0.8886, 0.3623, 0.9274], ["N", 0.8792, 0.7957, 0.7628], ["N", 0.4971, 0.5288, 0.9595], ["Si", 0.5202, 0.5172, 0.9217], ["O", 0.2196, 0.6271, 0.8172], ["O", 0.3993, 0.8961, 0.9089], ["Si", 0.1788, 0.1756, 0.6473], ["O", 0.7167, 0.8779, 0.6279], ["O", 0.8847, 0.5459, 0.8836], ["O", 0.8351, 0.1623, 0.6276], ["O", 0.9488, 0.1582, 0.9153], ["N", 0.3301, 0.68, 0.9626], ["O", 0.9953, 0.6293, 0.6765], ["Si", 0.4893, 0.028, 0.7877], ["Si", 0.4863, 0.6851, 0.9506], ["N", 0.1631, 0.8214, 0.9596], ["N", 0.1465, 0.6094, 0.9104], ["O", 0.8792, 0.0509, 0.8613], ["O", 0.6907, 0.5759, 0.9121], ["O", 0.6318, 0.8235, 0.9645], ["N", 0.5051, 0.099, 0.8599], ["O", 0.651, 0.7626, 0.6779], ["O", 0.0112, 0.9786, 0.9645], ["O", 0.9991, 0.6513, 0.7349], ["O", 0.534, 0.2928, 0.7398], ["Si", 0.859, 0.1489, 0.8853], ["O", 0.6815, 0.8607, 0.7823], ["Si", 0.94, 0.2909, 0.7514], ["Si", 0.0091, 0.8372, 0.9498], ["Si", 0.2715, 0.7586, 0.8887], ["N", 0.5385, 0.9545, 0.6937], ["O", 0.5947, 0.6095, 0.7202], ["O", 0.1288, 0.7975, 0.6293], ["Zr", 0.4696, 0.2474, 0.8761], ["Si", 0.9118, 0.9227, 0.8523], ["N", 0.0318, 0.4146, 0.7762], ["Si", 0.7616, 0.5967, 0.8798], ["O", 0.2154, 0.3469, 0.6314], ["O", 0.1627, 0.1977, 0.6812], ["O", 0.7052, 0.6455, 0.806]]}, "structure_after_r2scan": {"lattice_angstrom": [[9.228, 5.328, 0.0], [-9.228, 5.328, 0.0], [0.0, 0.0, 46.16]], "sites_fractional": [["Si", 0.9996, 0.4989, 0.5927], ["Si", 0.161, 0.8274, 0.5948], ["Si", 0.0025, 0.0063, 0.5946], ["Si", 0.1732, 0.3351, 0.5934], ["Si", 0.3348, 0.6627, 0.5946], ["Si", 0.3311, 0.1655, 0.5944], ["Si", 0.5039, 0.5012, 0.5918], ["Si", 0.675, 0.8395, 0.5935], ["Si", 0.4987, 0.0045, 0.5949], ["Si", 0.6634, 0.3316, 0.5933], ["Si", 0.8329, 0.6641, 0.5933], ["Si", 0.8327, 0.1671, 0.5928], ["C", 0.1696, 0.666, 0.5804], ["C", 0.329, 0.9968, 0.5811], ["C", 0.1685, 0.1682, 0.5802], ["C", 0.3353, 0.4999, 0.5794], ["C", 0.5014, 0.8352, 0.5827], ["C", 0.4976, 0.3311, 0.5791], ["C", 0.6696, 0.6698, 0.5797], ["C", 0.8374, 0.0039, 0.5788], ["C", 0.6664, 0.1668, 0.58], ["C", 0.8325, 0.4974, 0.579], ["C", 0.9991, 0.8356, 0.5811], ["C", 0.0038, 0.3335, 0.5812], ["Si", 0.1678, 0.667, 0.5394], ["Si", 0.3321, 0.9991, 0.5397], ["Si", 0.1671, 0.1669, 0.5391], ["Si", 0.3333, 0.4996, 0.5387], ["Si", 0.5, 0.8339, 0.5401], ["Si", 0.4991, 0.3324, 0.5388], ["Si", 0.6678, 0.6675, 0.539], ["Si", 0.8344, 0.0004, 0.5387], ["Si", 0.6664, 0.1667, 0.5392], ["Si", 0.8326, 0.4991, 0.5389], ["Si", 0.9995, 0.834, 0.5396], ["Si", 0.001, 0.3333, 0.5393], ["C", 0.1667, 0.5, 0.5256], ["C", 0.3333, 0.8333, 0.5256], ["C", 0.1667, 1.0, 0.5256], ["C", 0.3333, 0.3333, 0.5256], ["C", 0.5, 0.6667, 0.5256], ["C", 0.5, 0.1667, 0.5256], ["C", 0.6667, 0.5, 0.5256], ["C", 0.8333, 0.8333, 0.5256], ["C", 0.6667, 1.0, 0.5256], ["C", 0.8333, 0.3333, 0.5256], ["C", 0.0, 0.6667, 0.5256], ["C", 0.0, 0.1667, 0.5256], ["Si", 0.1667, 0.5, 0.4846], ["Si", 0.3333, 0.8333, 0.4846], ["Si", 0.1667, 1.0, 0.4846], ["Si", 0.3333, 0.3333, 0.4846], ["Si", 0.5, 0.6667, 0.4846], ["Si", 0.5, 0.1667, 0.4846], ["Si", 0.6667, 0.5, 0.4846], ["Si", 0.8333, 0.8333, 0.4846], ["Si", 0.6667, 1.0, 0.4846], ["Si", 0.8333, 0.3333, 0.4846], ["Si", 0.0, 0.6667, 0.4846], ["Si", 0.0, 0.1667, 0.4846], ["C", 0.1667, 0.6667, 0.4709], ["C", 0.3333, 0.0, 0.4709], ["C", 0.1667, 0.1667, 0.4709], ["C", 0.3333, 0.5, 0.4709], ["C", 0.5, 0.8333, 0.4709], ["C", 0.5, 0.3333, 0.4709], ["C", 0.6667, 0.6667, 0.4709], ["C", 0.8333, 0.0, 0.4709], ["C", 0.6667, 0.1667, 0.4709], ["C", 0.8333, 0.5, 0.4709], ["C", 0.0, 0.8333, 0.4709], ["C", 0.0, 0.3333, 0.4709], ["Si", 0.1667, 0.6667, 0.43], ["Si", 0.3333, 0.0, 0.43], ["Si", 0.1667, 0.1667, 0.43], ["Si", 0.3333, 0.5, 0.43], ["Si", 0.5, 0.8333, 0.43], ["Si", 0.5, 0.3333, 0.43], ["Si", 0.6667, 0.6667, 0.43], ["Si", 0.8333, 0.0, 0.43], ["Si", 0.6667, 0.1667, 0.43], ["Si", 0.8333, 0.5, 0.43], ["Si", 0.0, 0.8333, 0.43], ["Si", 0.0, 0.3333, 0.43], ["C", 1.0, 0.5, 0.4165], ["C", 0.1667, 0.8333, 0.4165], ["C", 0.0, 0.0, 0.4165], ["C", 0.1667, 0.3333, 0.4165], ["C", 0.3333, 0.6667, 0.4165], ["C", 0.3333, 0.1667, 0.4165], ["C", 0.5, 0.5, 0.4165], ["C", 0.6667, 0.8333, 0.4165], ["C", 0.5, 1.0, 0.4165], ["C", 0.6667, 0.3333, 0.4165], ["C", 0.8333, 0.6667, 0.4165], ["C", 0.8333, 0.1667, 0.4165], ["Si", 1.0, 0.5, 0.3755], ["Si", 0.1667, 0.8333, 0.3755], ["Si", 0.0, 0.0, 0.3755], ["Si", 0.1667, 0.3333, 0.3755], ["Si", 0.3333, 0.6667, 0.3755], ["Si", 0.3333, 0.1667, 0.3755], ["Si", 0.5, 0.5, 0.3755], ["Si", 0.6667, 0.8333, 0.3755], ["Si", 0.5, 1.0, 0.3755], ["Si", 0.6667, 0.3333, 0.3755], ["Si", 0.8333, 0.6667, 0.3755], ["Si", 0.8333, 0.1667, 0.3755], ["C", 0.1667, 0.6667, 0.3618], ["C", 0.3333, 0.0, 0.3618], ["C", 0.1667, 0.1667, 0.3618], ["C", 0.3333, 0.5, 0.3618], ["C", 0.5, 0.8333, 0.3618], ["C", 0.5, 0.3333, 0.3618], ["C", 0.6667, 0.6667, 0.3618], ["C", 0.8333, 0.0, 0.3618], ["C", 0.6667, 0.1667, 0.3618], ["C", 0.8333, 0.5, 0.3618], ["C", 0.0, 0.8333, 0.3618], ["C", 0.0, 0.3333, 0.3618], ["H", 0.1667, 0.6667, 0.3386], ["H", 0.3333, 0.0, 0.3386], ["H", 0.1667, 0.1667, 0.3386], ["H", 0.3333, 0.5, 0.3386], ["H", 0.5, 0.8333, 0.3386], ["H", 0.5, 0.3333, 0.3386], ["H", 0.6667, 0.6667, 0.3386], ["H", 0.8333, 0.0, 0.3386], ["H", 0.6667, 0.1667, 0.3386], ["H", 0.8333, 0.5, 0.3386], ["H", 0.0, 0.8333, 0.3386], ["H", 0.0, 0.3333, 0.3386], ["Si", 0.0027, 0.5038, 0.0018], ["Si", 0.1684, 0.8314, 0.9999], ["Si", 0.0011, 0.9954, 0.9998], ["Si", 0.1539, 0.3281, 0.9974], ["Si", 0.3307, 0.6673, 0.0007], ["Si", 0.3322, 0.1656, 0.9996], ["Si", 0.4975, 0.4981, 0.9966], ["Si", 0.6604, 0.8303, 0.9996], ["Si", 0.4991, 0.0001, 0.0011], ["Si", 0.6688, 0.3349, 0.0021], ["Si", 0.8352, 0.6689, 0.9997], ["Si", 0.8283, 0.1637, 0.0017], ["C", 0.168, 0.6684, 0.015], ["C", 0.3313, 0.999, 0.0139], ["C", 0.1642, 0.1673, 0.0121], ["C", 0.3281, 0.4956, 0.0114], ["C", 0.4981, 0.8328, 0.0145], ["C", 0.4994, 0.3342, 0.0126], ["C", 0.6652, 0.6648, 0.0123], ["C", 0.8321, 0.9964, 0.0124], ["C", 0.6651, 0.1663, 0.0148], ["C", 0.835, 0.503, 0.0139], ["C", 0.0019, 0.8321, 0.0143], ["C", 0.9956, 0.3325, 0.014], ["Si", 0.1675, 0.6677, 0.0552], ["Si", 0.3323, 0.9992, 0.0545], ["Si", 0.1662, 0.1672, 0.0538], ["Si", 0.332, 0.4984, 0.0534], ["Si", 0.4994, 0.833, 0.0548], ["Si", 0.4996, 0.3341, 0.054], ["Si", 0.6662, 0.6659, 0.0537], ["Si", 0.8329, 0.9986, 0.0541], ["Si", 0.6662, 0.1665, 0.0551], ["Si", 0.8339, 0.5011, 0.0548], ["Si", 0.0007, 0.8331, 0.0547], ["Si", 0.9997, 0.3334, 0.0547], ["C", 0.1667, 0.5, 0.0681], ["C", 0.3333, 0.8333, 0.0681], ["C", 0.1667, 1.0, 0.0681], ["C", 0.3333, 0.3333, 0.0681], ["C", 0.5, 0.6667, 0.0681], ["C", 0.5, 0.1667, 0.0681], ["C", 0.6667, 0.5, 0.0681], ["C", 0.8333, 0.8333, 0.0681], ["C", 0.6667, 1.0, 0.0681], ["C", 0.8333, 0.3333, 0.0681], ["C", 0.0, 0.6667, 0.0681], ["C", 0.0, 0.1667, 0.0681], ["Si", 0.1667, 0.5, 0.1091], ["Si", 0.3333, 0.8333, 0.1091], ["Si", 0.1667, 1.0, 0.1091], ["Si", 0.3333, 0.3333, 0.1091], ["Si", 0.5, 0.6667, 0.1091], ["Si", 0.5, 0.1667, 0.1091], ["Si", 0.6667, 0.5, 0.1091], ["Si", 0.8333, 0.8333, 0.1091], ["Si", 0.6667, 1.0, 0.1091], ["Si", 0.8333, 0.3333, 0.1091], ["Si", 0.0, 0.6667, 0.1091], ["Si", 0.0, 0.1667, 0.1091], ["C", 0.1667, 0.6667, 0.1228], ["C", 0.3333, 0.0, 0.1228], ["C", 0.1667, 0.1667, 0.1228], ["C", 0.3333, 0.5, 0.1228], ["C", 0.5, 0.8333, 0.1228], ["C", 0.5, 0.3333, 0.1228], ["C", 0.6667, 0.6667, 0.1228], ["C", 0.8333, 0.0, 0.1228], ["C", 0.6667, 0.1667, 0.1228], ["C", 0.8333, 0.5, 0.1228], ["C", 0.0, 0.8333, 0.1228], ["C", 0.0, 0.3333, 0.1228], ["Si", 0.1667, 0.6667, 0.1636], ["Si", 0.3333, 0.0, 0.1636], ["Si", 0.1667, 0.1667, 0.1636], ["Si", 0.3333, 0.5, 0.1636], ["Si", 0.5, 0.8333, 0.1636], ["Si", 0.5, 0.3333, 0.1636], ["Si", 0.6667, 0.6667, 0.1636], ["Si", 0.8333, 0.0, 0.1636], ["Si", 0.6667, 0.1667, 0.1636], ["Si", 0.8333, 0.5, 0.1636], ["Si", 0.0, 0.8333, 0.1636], ["Si", 0.0, 0.3333, 0.1636], ["C", 1.0, 0.5, 0.1772], ["C", 0.1667, 0.8333, 0.1772], ["C", 0.0, 0.0, 0.1772], ["C", 0.1667, 0.3333, 0.1772], ["C", 0.3333, 0.6667, 0.1772], ["C", 0.3333, 0.1667, 0.1772], ["C", 0.5, 0.5, 0.1772], ["C", 0.6667, 0.8333, 0.1772], ["C", 0.5, 1.0, 0.1772], ["C", 0.6667, 0.3333, 0.1772], ["C", 0.8333, 0.6667, 0.1772], ["C", 0.8333, 0.1667, 0.1772], ["Si", 1.0, 0.5, 0.2182], ["Si", 0.1667, 0.8333, 0.2182], ["Si", 0.0, 0.0, 0.2182], ["Si", 0.1667, 0.3333, 0.2182], ["Si", 0.3333, 0.6667, 0.2182], ["Si", 0.3333, 0.1667, 0.2182], ["Si", 0.5, 0.5, 0.2182], ["Si", 0.6667, 0.8333, 0.2182], ["Si", 0.5, 1.0, 0.2182], ["Si", 0.6667, 0.3333, 0.2182], ["Si", 0.8333, 0.6667, 0.2182], ["Si", 0.8333, 0.1667, 0.2182], ["C", 0.1667, 0.6667, 0.2318], ["C", 0.3333, 0.0, 0.2318], ["C", 0.1667, 0.1667, 0.2318], ["C", 0.3333, 0.5, 0.2318], ["C", 0.5, 0.8333, 0.2318], ["C", 0.5, 0.3333, 0.2318], ["C", 0.6667, 0.6667, 0.2318], ["C", 0.8333, 0.0, 0.2318], ["C", 0.6667, 0.1667, 0.2318], ["C", 0.8333, 0.5, 0.2318], ["C", 0.0, 0.8333, 0.2318], ["C", 0.0, 0.3333, 0.2318], ["H", 0.1667, 0.6667, 0.255], ["H", 0.3333, 0.0, 0.255], ["H", 0.1667, 0.1667, 0.255], ["H", 0.3333, 0.5, 0.255], ["H", 0.5, 0.8333, 0.255], ["H", 0.5, 0.3333, 0.255], ["H", 0.6667, 0.6667, 0.255], ["H", 0.8333, 0.0, 0.255], ["H", 0.6667, 0.1667, 0.255], ["H", 0.8333, 0.5, 0.255], ["H", 0.0, 0.8333, 0.255], ["H", 0.0, 0.3333, 0.255], ["O", 0.1044, 0.3067, 0.9619], ["Si", 0.9623, 0.4526, 0.897], ["O", 0.3352, 0.0272, 0.7926], ["N", 0.007, 0.6494, 0.7951], ["N", 0.5142, 0.5096, 0.6291], ["O", 0.8886, 0.8969, 0.818], ["O", 0.4939, 0.0355, 0.6296], ["O", 0.8207, 0.1595, 0.9662], ["N", 0.4197, 0.3364, 0.7837], ["O", 0.4896, 0.648, 0.916], ["O", 0.3368, 0.3941, 0.7298], ["N", 0.5692, 0.2212, 0.9166], ["Si", 0.912, 0.6326, 0.7659], ["Si", 0.1271, 0.92, 0.8888], ["Zr", 0.3947, 0.0563, 0.937], ["N", 0.3959, 0.7773, 0.8638], ["O", 0.2711, 0.059, 0.9015], ["O", 0.6876, 0.3483, 0.9671], ["Si", 0.3684, 0.5078, 0.6447], ["Si", 0.3852, 0.2954, 0.7486], ["O", 0.7508, 0.4829, 0.7653], ["Si", 0.3492, 0.7959, 0.7074], ["N", 0.6332, 0.3283, 0.6304], ["Si", 0.1241, 0.1756, 0.7185], ["O", 0.5011, 0.0085, 0.9663], ["O", 0.8128, 0.7447, 0.8673], ["Si", 0.4285, 0.1996, 0.8017], ["Si", 0.7005, 0.6422, 0.6958], ["Si", 0.4109, 0.5487, 0.7133], ["N", 0.7686, 0.2605, 0.7378], ["Zr", 0.5763, 0.1237, 0.7159], ["O", 0.9309, 0.311, 0.8761], ["Si", 0.6776, 0.312, 0.7625], ["O", 0.8022, 0.0215, 0.6768], ["O", 0.1594, 0.7988, 0.8759], ["O", 0.6228, 0.4634, 0.8588], ["O", 0.9962, 0.0107, 0.7203], ["O", 0.0329, 0.5269, 0.9669], ["O", 0.3358, 0.6286, 0.6299], ["Si", 0.0356, 0.7161, 0.706], ["O", 0.4035, 0.2539, 0.8335], ["N", 0.3222, 0.1607, 0.633], ["N", 0.2168, 0.8316, 0.7039], ["N", 0.5406, 0.9791, 0.7553], ["Si", 0.7129, 0.3025, 0.9361], ["O", 0.07, 0.9736, 0.8624], ["N", 0.8777, 0.7466, 0.7045], ["O", 0.2379, 0.1499, 0.7387], ["N", 0.8269, 0.6334, 0.6305], ["O", 0.677, 0.0307, 0.8917], ["Si", 0.511, 0.9576, 0.8782], ["Si", 0.7867, 0.7879, 0.7931], ["O", 0.0086, 0.8447, 0.9153], ["Si", 0.1674, 0.6513, 0.948], ["O", 0.0424, 0.2645, 0.7278], ["N", 0.3527, 0.6582, 0.7211], ["Si", 0.0737, 0.542, 0.7954], ["Si", 0.6606, 0.8894, 0.6934], ["O", 0.5032, 0.1776, 0.6797], ["O", 0.8439, 0.0964, 0.7657], ["O", 0.3701, 0.4958, 0.6784], ["Si", 0.987, 0.6413, 0.643], ["Si", 0.3767, 0.7247, 0.8278], ["O", 0.4552, 0.8747, 0.809], ["Si", 0.6598, 0.4932, 0.6426], ["O", 0.3338, 0.1573, 0.9648], ["Si", 0.8798, 0.8576, 0.7312], ["N", 0.0106, 0.0473, 0.6326], ["Si", 0.8404, 0.0216, 0.6431], ["Si", 0.4865, 0.1709, 0.6457], ["O", 0.9969, 0.5073, 0.6278], ["Si", 0.9523, 0.2453, 0.9432], ["Si", 0.6862, 0.9565, 0.7598], ["O", 0.409, 0.3637, 0.9044], ["O", 0.8623, 0.6896, 0.9641], ["Zr", 0.515, 0.4857, 0.8204], ["N", 0.5921, 0.2037, 0.7927], ["O", 0.6628, 0.4997, 0.6771], ["O", 0.454, 0.6263, 0.8252], ["O", 0.7257, 0.8884, 0.7278], ["N", 0.8843, 0.3528, 0.9279], ["N", 0.8766, 0.7805, 0.7631], ["N", 0.494, 0.5214, 0.9597], ["Si", 0.5144, 0.5046, 0.9218], ["O", 0.2118, 0.6081, 0.818], ["O", 0.3928, 0.8822, 0.9093], ["Si", 0.1775, 0.1697, 0.6484], ["O", 0.7142, 0.8708, 0.6281], ["O", 0.8769, 0.5305, 0.8838], ["O", 0.8298, 0.155, 0.6282], ["O", 0.9409, 0.1448, 0.9159], ["N", 0.3274, 0.6733, 0.9625], ["O", 0.9898, 0.6151, 0.6766], ["Si", 0.4813, 0.0091, 0.7878], ["Si", 0.4828, 0.6767, 0.9501], ["N", 0.1584, 0.8132, 0.96], ["N", 0.1406, 0.5969, 0.9108], ["O", 0.8719, 0.0345, 0.862], ["O", 0.6846, 0.562, 0.9121], ["O", 0.6273, 0.8146, 0.9645], ["N", 0.4953, 0.0833, 0.861], ["O", 0.647, 0.7451, 0.6787], ["O", 0.0102, 0.9722, 0.9646], ["O", 0.9899, 0.6254, 0.7357], ["O", 0.5231, 0.2652, 0.7394], ["Si", 0.8521, 0.1337, 0.8857], ["O", 0.6702, 0.8353, 0.7826], ["Si", 0.9296, 0.267, 0.7532], ["Si", 0.0054, 0.8294, 0.9499], ["Si", 0.2653, 0.7446, 0.8889], ["N", 0.5247, 0.9251, 0.6952], ["O", 0.5806, 0.5884, 0.7214], ["O", 0.1243, 0.792, 0.6296], ["Zr", 0.4588, 0.2315, 0.8755], ["Si", 0.9039, 0.9069, 0.8524], ["N", 0.0167, 0.3892, 0.7786], ["Si", 0.7535, 0.5805, 0.8796], ["O", 0.2135, 0.3421, 0.6315], ["O", 0.1684, 0.1921, 0.6825], ["O", 0.7021, 0.6273, 0.8064]]}, "definitions": "The barrier for holes is the channel's valence edge less the insulator's, and that for electrons is the insulator's conduction edge less the channel's. By our own rule, the glass's valence edge passes over one filled level for every 20 anions, which in oxides usually puts it 0.2 to 0.7 eV under the highest, and with nitrogen can put it further. Its conduction edge passes over up to as many empty levels that are spread over fewer than ten atoms.", "run_times": ["r²SCAN and HSE06 on the channel's crystal (8 atoms): 8 s on 16 vCPUs (Intel Xeon).", "melt, quench and vibrations of the glass with PET-MAD, 6 runs (115 atoms): 2,120 to 2,953 s each on 4 vCPUs (AMD EPYC).", "r²SCAN relaxation of the glass in the DFT code, 5 runs (115 atoms): 186 to 619 s each on 16 vCPUs (Intel Xeon).", "levels of the glass in the DFT code, once with HSE06 and twice with dielectric-dependent PBE0, 5 runs (115 atoms): 243 to 343 s each on 16 vCPUs (Intel Xeon).", "r²SCAN relaxation of the glass in the DFT code, with no result: 742 s on 16 vCPUs (Intel Xeon).", "melt and quench of the insulator on the channel with PET-MAD, 10 runs (288 atoms): 856 to 1,780 s each on 16 vCPUs (AMD EPYC, Intel Xeon).", "r²SCAN relaxation of the stack in the DFT code, 10 runs (384 atoms): 138 to 563 s each on 16 vCPUs (AMD EPYC, Intel Xeon)."]}